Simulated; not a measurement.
{"material": "amorphous Ge₂₉Te₆₁Se₁₀", "family": "infrared chalcogenide glasses", "design": {"base": "Te", "second": "Ge", "second_percent": 29, "third": "Se", "third_percent": 10, "fourth": null, "fourth_percent": 0}, "nominal_atomic_percent": {"Ge": 29.0, "Se": 10.0, "Te": 61.0}, "method": "One cell of this glass, which learned potentials quenched from the melt and DFT then relaxed. One cell's values scatter about the glass's. The melts were cooled under a load, which was chosen to bring six trial glasses near their measured densities. So fast a quench leaves more disorder than a real glass has, and the composition may really crystallise or unmix. VASP then calculated the cells in r²SCAN+rVV10 at one k-point, without spin. A cell counts as relaxed if no force is over 0.15 eV/Å. A learned potential proposes how the ions follow a strain or a field, and directions in which it slides are pinned. That can leave one cell's modulus a fifth too high. The moduli are Voigt's averages, an upper bound. Neighbours are counted within 0.4 Å of the sum of their covalent radii but not across four-membered rings, and their means are over the atoms. The mean bond length averages each kind of bond's median. The formation energy is from the elements' crystals and molecules, whose runs had their own cutoff and k-meshes, with no correction. The electrons' responses are plain r²SCAN's. The spectrum is of independent electrons on a finer mesh, with the empty bands raised by HSE06's shift. Tauc's line is fitted where α is 100,000 to 400,000 per cm. The index is at 1550 nm, from that spectrum alone. The index leaves out the defects' absorption, below the Tauc gap or under 0.25 eV in r²SCAN. A nearly gapless cell's index can be a fifth from the others'.", "check_against_measurements": {"summary": "Against measurements on chalcogenide films and glasses, this method's mean error, and its root-mean-square error in a change, were: density 3% low and 4% (32 cases, and 1 with no value); Young's modulus 14% low and 20% (32 cases); index 7% high and 11% (18 cases); dielectric constant κ 4% high and 24% (8 cases, and 2 with no value); Tauc gap 22% low and 29% (27 cases). Over amorphous materials of all sorts, they were 1% high and 2% for 50 bond lengths, and 1% high and 13% for 53 coordination numbers. Between like materials the Tauc gap did no better than predicting no change. There were too few cases to judge dielectric constant κ. No formation energy or thermal conductivity was compared.", "properties": {"density": {"bar": "met", "least_change_taken_as_resolved": "10%"}, "Young's modulus": {"bar": "missed, with an error in a change of 20%, against a bar of 13% and 44% for predicting no change", "least_change_taken_as_resolved": "22%"}, "refractive index": {"bar": "missed, with an error in a change of 11%, against a bar of 3.5% and 22% for predicting no change", "least_change_taken_as_resolved": "13%"}, "mean bond length": {"bar": "missed, with an error in a change of 2.7% among films, against a bar of 2% and 22% for predicting no change", "least_change_taken_as_resolved": "4%"}, "mean coordination number": {"bar": "missed, with an error in a change of 13% (15% among films), against a bar of 10% and 69% for predicting no change", "least_change_taken_as_resolved": "17%"}}, "failed": {"Tauc gap, between like materials": "an error in a change of 29%, against a bar of 9% and 24% for predicting no change"}}, "atoms_in_the_cell": {"Ge": 29, "Se": 10, "Te": 61}, "density_g_per_cm3": 5.263, "youngs_modulus_gpa": 23.833, "mean_coordination": 2.72, "mean_bond_length_angstrom": 2.673, "formation_energy_ev_per_atom": 0.025, "bulk_modulus_gpa": 16.795, "shear_modulus_gpa": 9.432, "failures": [], "structure_from_the_learned_potential": {"cubic_cell_side_angstrom": 14.91, "positions_angstrom": {"Ge": [[2.35, 3.45, 3.276], [13.541, 3.11, 3.58], [3.496, 14.535, 13.938], [4.464, 0.413, 9.858], [5.303, 0.65, 4.216], [6.661, 13.347, 11.735], [3.011, 1.846, 6.854], [11.04, 7.908, 6.971], [2.23, 2.742, 12.406], [9.828, 4.657, 14.479], [13.33, 6.775, 9.458], [8.953, 13.462, 4.645], [8.162, 0.918, 13.397], [1.897, 7.123, 12.397], [7.874, 8.942, 5.543], [7.803, 5.682, 7.951], [14.454, 2.174, 1.491], [14.193, 11.276, 1.459], [13.364, 1.44, 10.45], [1.029, 9.234, 8.824], [5.46, 7.413, 0.456], [2.243, 9.194, 1.361], [11.115, 4.073, 9.251], [8.243, 8.408, 2.791], [12.457, 14.307, 2.946], [13.463, 5.866, 0.725], [4.092, 8.486, 4.581], [10.366, 12.041, 10.52], [12.6, 10.58, 12.741]], "Se": [[7.355, 0.587, 11.023], [13.487, 0.1, 0.899], [1.895, 1.825, 1.645], [11.641, 2.859, 11.243], [3.973, 8.908, 14.39], [1.914, 9.943, 10.916], [11.012, 6.372, 9.845], [1.44, 0.693, 13.355], [1.369, 11.322, 0.184], [10.513, 9.929, 11.868]], "Te": [[2.228, 4.82, 14.075], [11.433, 9.655, 4.922], [10.271, 13.788, 12.743], [4.865, 3.211, 3.906], [5.338, 1.399, 14.449], [12.951, 0.521, 8.096], [9.066, 9.636, 7.826], [14.109, 8.698, 13.583], [1.742, 10.762, 6.831], [12.221, 5.243, 3.077], [3.446, 14.416, 5.579], [0.671, 3.163, 5.27], [13.653, 3.446, 14.297], [7.94, 7.959, 14.88], [1.893, 6.77, 8.387], [5.109, 4.836, 14.871], [3.349, 10.68, 3.459], [7.303, 10.783, 2.108], [13.69, 12.175, 10.878], [4.268, 9.818, 9.953], [14.148, 12.502, 3.772], [5.484, 8.49, 6.771], [4.032, 13.135, 11.817], [7.921, 4.895, 1.343], [5.879, 14.437, 1.911], [12.993, 3.552, 7.439], [10.86, 12.833, 6.349], [13.642, 6.29, 6.885], [3.899, 11.962, 8.161], [5.355, 5.178, 7.268], [7.224, 13.634, 7.812], [0.726, 3.1, 10.197], [9.11, 6.318, 5.789], [3.388, 13.042, 1.194], [10.851, 2.388, 0.381], [10.074, 13.331, 2.297], [13.352, 9.392, 9.179], [3.648, 6.295, 10.492], [14.076, 8.894, 4.705], [4.696, 2.433, 11.68], [12.207, 12.074, 14.854], [2.095, 6.833, 4.98], [7.782, 12.947, 14.015], [6.927, 11.777, 4.673], [6.662, 5.835, 11.749], [13.938, 8.701, 1.882], [8.729, 3.319, 8.561], [5.525, 2.363, 7.88], [11.346, 6.701, 14.186], [13.255, 14.555, 12.356], [9.926, 14.672, 8.244], [7.544, 11.635, 10.005], [5.758, 7.101, 3.101], [11.972, 1.308, 4.622], [7.792, 7.589, 9.789], [1.868, 0.541, 9.011], [14.524, 5.67, 11.527], [8.345, 2.14, 1.826], [1.909, 5.897, 2.355], [8.602, 3.924, 12.27], [7.655, 0.745, 5.549]]}}, "structure_relaxed_by_dft": {"cubic_cell_side_angstrom": 14.992, "positions_angstrom": {"Ge": [[2.429, 3.598, 3.352], [13.666, 3.235, 3.652], [3.557, 14.588, 14.017], [4.517, 0.483, 9.864], [5.305, 0.647, 4.18], [6.707, 13.426, 11.751], [3.041, 1.958, 6.846], [10.999, 7.759, 6.464], [2.203, 2.718, 12.489], [9.714, 4.638, 14.78], [13.289, 6.922, 9.7], [9.016, 13.6, 4.587], [8.204, 0.926, 13.424], [1.865, 7.044, 12.488], [8.086, 9.175, 5.382], [7.873, 5.668, 7.983], [14.596, 2.272, 1.571], [14.214, 11.316, 1.428], [13.404, 1.56, 10.567], [1.021, 9.295, 8.986], [5.403, 7.425, 0.402], [2.28, 9.362, 1.546], [11.076, 4.2, 9.46], [8.354, 8.106, 2.594], [12.551, 14.501, 2.955], [13.397, 5.944, 0.794], [4.261, 8.619, 4.614], [10.471, 12.134, 10.522], [12.647, 10.716, 12.826]], "Se": [[7.383, 0.591, 11.017], [13.785, 0.108, 1.02], [1.962, 1.967, 1.71], [11.663, 2.927, 11.415], [3.764, 8.83, 14.491], [2.045, 9.858, 11.062], [10.985, 6.498, 10.097], [1.459, 0.656, 13.432], [1.38, 11.399, 0.278], [10.558, 10.058, 11.937]], "Te": [[2.171, 4.776, 14.154], [11.565, 9.416, 4.523], [10.32, 13.908, 12.742], [4.944, 3.247, 3.964], [5.378, 1.423, 14.461], [12.995, 0.777, 8.164], [9.462, 9.465, 7.765], [14.174, 8.774, 13.472], [1.816, 10.766, 6.955], [12.143, 5.235, 3.096], [3.448, 14.569, 5.623], [0.725, 3.333, 5.359], [13.744, 3.526, 14.422], [7.799, 8.241, 14.771], [1.684, 6.773, 8.455], [5.09, 4.815, 0.032], [3.477, 10.899, 3.724], [7.518, 10.524, 1.883], [13.797, 12.297, 10.989], [4.329, 9.623, 9.922], [13.811, 12.377, 3.815], [5.8, 8.622, 6.74], [4.057, 13.257, 11.778], [7.823, 4.527, 1.643], [5.975, 14.506, 1.882], [12.913, 3.665, 7.608], [10.956, 13.029, 6.287], [13.395, 6.566, 7.043], [3.939, 11.908, 8.345], [5.429, 5.255, 7.201], [7.298, 13.514, 7.857], [0.699, 3.174, 10.262], [9.237, 5.968, 5.737], [3.576, 13.048, 1.174], [11.048, 2.405, 0.322], [10.041, 13.903, 2.169], [13.435, 9.553, 9.414], [3.511, 6.135, 10.459], [14.294, 8.943, 4.576], [4.682, 2.477, 11.731], [12.222, 12.145, 14.96], [2.27, 6.926, 5.097], [7.838, 13.026, 14.028], [7.151, 11.738, 4.533], [6.635, 5.859, 11.763], [14.181, 8.702, 1.651], [8.679, 3.347, 8.871], [5.569, 2.47, 7.901], [11.193, 6.72, 14.458], [13.277, 14.72, 12.438], [9.849, 14.693, 8.229], [7.671, 11.653, 10.084], [5.723, 7.077, 3.036], [12.126, 1.393, 4.676], [7.816, 7.564, 9.858], [1.912, 0.643, 9.007], [14.514, 5.627, 11.705], [8.635, 1.787, 1.881], [2.014, 6.041, 2.466], [8.594, 3.962, 12.495], [7.613, 0.69, 5.59]]}}, "run_times": ["melt and quench on a learned NEP in LAMMPS, and an anneal on PET-MAD-S 1.6, 6 runs (100 atoms): 1,064 to 1,222 s each on 4 vCPUs (AMD EPYC).", "r²SCAN+rVV10 relaxation in VASP, 6 runs (100 atoms): 742 to 3,798 s each on 16 vCPUs (AMD EPYC, Intel Xeon).", "r²SCAN response to a field in VASP, 2 runs (100 atoms): 2,507 to 3,152 s each on 16 vCPUs (AMD EPYC, Intel Xeon).", "r²SCAN+rVV10 force constants in VASP, 2 runs (100 atoms): 633 to 1,045 s each on 16 vCPUs (Intel Xeon).", "r²SCAN+rVV10 elastic constants in VASP, 6 runs (100 atoms): 804 to 1,500 s each on 16 vCPUs (AMD EPYC, Intel Xeon).", "HSE06 levels in VASP, 4 runs (100 atoms): 261 to 283 s each on 16 vCPUs (AMD EPYC, Intel Xeon).", "r²SCAN optical spectrum in VASP, 4 runs (100 atoms): 450 to 859 s each on 16 vCPUs (AMD EPYC, Intel Xeon).", "r²SCAN response to a field in VASP, with no result, 2 runs: 112 to 7,252 s each on 16 vCPUs (AMD EPYC, Intel Xeon)."]}